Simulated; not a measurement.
{"property": "adsorption energy", "adsorbate": "SiMe3(OEt)", "adsorbate_name": "ethoxytrimethylsilane", "adsorbate_formula": "C5H14OSi", "surface": "bare TiN(100)", "series": ["Adsorption of trimethylsilyl compounds, Me3SiX, on bare TiN(100), changing the group X", "Adsorption of SiMe3(OEt) on the metals, nitrides and oxides that meet in selective deposition, changing the surface"], "definition": "The energy of the slab with one adsorbate, less those of the relaxed clean slab and the free adsorbate, so that a negative one means binding. It has no zero-point, thermal or spin–orbit term.", "method": "Plane-wave PAW DFT, with a dipole correction and Gaussian smearing of 0.2 eV, extrapolated to none. r²SCAN+rVV10 relaxed the slabs at a cutoff of 570 eV with a shifted 2×2 mesh, and their energies are single points with a Γ-centred 3×3 mesh. rev-vdW-DF2 and vdW-DF2 each relaxed the lowest structure and its references again, with no search of its own (so a looser form may be lower in it) and with the slab scaled to its own lattice, at 510 eV (570 for vdW-DF2). The free adsorbate is in a box, at Γ with 0.01 eV of smearing, relaxed from a conformer that the learned potential OrbMol chose. The DFT code's cutoffs are the middle of a smooth edge, and its single points have its search for lower electronic states. The slab's runs have no spin.", "slab": "The slab was cut from the bulk crystal, with 4 atomic layers. The lowest 2 are held at the bulk's places. Its cell has 52 Ti and 52 N, and one adsorbate on one side, which is 0.86 per nm².", "search": "The learned potential PET-MAD with D3 and another learned potential proposed poses from 240 starts and 48 further moves. DFT took a few steps in 10 trials, and went on to relax 5. The search was for the whole molecule, and didn't look for its reactions, whose products may lie much lower. Starts were put in contact, so a barrier may lie between the gas and a structure here.", "known_errors": "Against 5 measured energies of small molecules on RuO₂, IrO₂ and TiN, r²SCAN+rVV10 failed our check. It missed them by 0.47 eV on average (41% of their mean), mostly binding too strongly. The other methods' errors in the energies were 31% in rev-vdW-DF2, 17% in vdW-DF2 and 36% in RPBE. None of those adsorbates had Si. Against the RPA on its own structures, on Cu, Ru, Mo and TiN, r²SCAN+rVV10 bound molecules more strongly by 0.42 eV on average (44%, in 38 cases), and atoms and radicals by 0.45 eV (12%, in 17). rev-vdW-DF2 did so by 21% and 13%. In 70 random cases, two searches that were at least as thorough as this one differed by over 0.05 eV in five (by up to 1.2 eV, or about 50%), and in a sixth only one of them found a minimum with the molecule whole. So a lower structure is missed in a few per cent or more. In 25 cases, 1.3 to 2 times the area moved the energy by 0.02 eV on average (1%), and 0.19 at most. On ten metallic faces two more held layers moved CO's and O's energies by 0.06 eV on average (2%), and by 0.13 at most. ", "adsorption_energy_eV": {"r²SCAN+rVV10": -1.07, "rev-vdW-DF2": -0.87, "vdW-DF2": -0.74}, "agreement": "The 3 functionals agree on the sign. They span 0.33 eV, or 31% of r²SCAN+rVV10's value.", "log10_of_the_desorption_rate_per_s": {"about": "Only an estimate, which takes the binding energy for the barrier. Its prefactor of 1e16 per second is assumed, and could be off by two or three powers of ten. Each 0.1 eV of error in the energy is about another, and r²SCAN+rVV10 mostly binds too strongly, so the true rate is probably higher, and may lie outside the range. A reaction may come first.", "150 °C": {"r²SCAN+rVV10": 3, "range_over_the_functionals": [3, 7]}, "300 °C": {"r²SCAN+rVV10": 7, "range_over_the_functionals": [7, 9]}}, "in_r²SCAN+rVV10": {"geometry": {"about": "A bond here is a distance within 0.4 Å of the sum of two covalent radii, or 0.3 Å with H.", "binding": "Its O is bonded to 1 Ti of the surface.", "bonds_to_the_surface": {"adsorbate O (which had bonds to 1 C and 1 Si) to surface Ti (which had 5 N among its neighbours)": {"ang": [2.4], "bond_index_ICOBI": [0.18]}}, "height_of_its_lowest_O_over_the_outermost_N_and_Ti_ang": 2.41, "its_most_changed_bonds_free_and_adsorbed_ang": {"Si–O": [[1.654, 1.688]], "C–O": [[1.419, 1.441]], "Si–C": [[1.858, 1.871], [1.868, 1.861], [1.868, 1.864]]}, "angles_free_and_adsorbed_deg": {"at its bonded O": [[123.1], [116.4]]}, "largest_move_in_the_slab_but_for_H_ang": {"Ti": 0.09}, "shortest_distance_to_its_periodic_images_ang": 4.69}, "parts_of_the_energy_eV": {"straining_the_slab": 0.07, "straining_the_adsorbate": 0.15, "between_its_periodic_images_without_the_slab": -0.01, "joining_the_two_in_those_shapes": -1.28}, "rVV10's_term_within_the_whole_eV": -0.6, "bader_charges_e": {"net_on_the_adsorbate's_atoms": -0.08, "at_its_closest_bonds_before_and_after": {"adsorbate O (which had bonds to 1 C and 1 Si)": [-1.42, -1.41], "surface Ti (which had 5 N among its neighbours)": [1.84, 1.89]}}, "dipole_of_the_free_adsorbate_debye": 0.93, "work_function_clean_and_covered_eV": [2.78, 2.07], "d_band_centre_of_the_clean_site_from_the_fermi_level_eV": {"Ti": 0.83}, "other_relaxed_structures": [{"binding": "Its O is bonded to 1 Ti of the surface.", "closest_bonds": ["adsorbate O (which had bonds to 1 C and 1 Si) to surface Ti (which had 5 N among its neighbours), 2.38 Å"], "energy_from_the_same_zero_eV": -1.04}, {"binding": "Its H is near enough to the surface's Ti for a long or partial bond.", "closest_bonds": ["adsorbate H (which had bonds to 1 C) to surface Ti (which had 5 N among its neighbours), 2.39 Å"], "energy_from_the_same_zero_eV": -0.8}], "structure": {"about": "In Å, from the slab's nearest atom, with z along the outward normal.", "cell_ang": [[10.77, 0.0, 0.0], [0.0, 10.77, 0.0], [0.0, 0.0, 30.0]], "adsorbate": ["Si 1.20 0.49 3.40", "C 1.66 2.20 2.82", "H 1.88 2.85 3.67", "H 2.55 2.21 2.18", "H 0.80 2.65 2.30", "C 2.62 -0.72 3.39", "H 3.17 -0.70 2.44", "H 2.27 -1.75 3.55", "H 3.33 -0.49 4.19", "C 0.55 0.65 5.15", "H -0.25 1.39 5.21", "H 0.19 -0.29 5.58", "H 1.37 1.00 5.78", "C -2.21 -0.56 3.40", "C -0.88 -1.12 2.96", "O -0.03 -0.10 2.40", "H -2.09 0.15 4.22", "H -2.69 -0.06 2.57", "H -2.86 -1.38 3.74", "H -0.36 -1.62 3.79", "H -1.00 -1.89 2.19"], "nearest_atoms_of_the_slab": ["Ti 0.00 0.00 0.00", "Ti 1.66 2.49 -0.08", "Ti -1.66 -2.49 -0.10", "N 3.74 2.90 0.06", "N 0.42 -2.08 0.05", "N -0.42 2.08 0.06", "N -2.08 -0.42 0.04", "Ti 2.49 -1.66 -0.09", "N 4.56 -1.25 0.07", "N 2.08 0.41 0.06", "N 1.24 4.56 0.06", "Ti 4.15 0.82 -0.10", "Ti -4.14 -0.83 -0.10", "Ti -2.49 1.66 -0.09", "Ti -0.83 4.15 -0.10", "N -4.55 1.24 0.07", "N -1.24 -4.56 0.07", "N -3.73 -2.90 0.07", "Ti 3.32 4.97 -0.09", "Ti 0.83 -4.15 -0.09", "N 2.90 -3.73 0.07"]}}, "as_the_other_functionals_relaxed_it": {"rev-vdW-DF2": {"lattice_longer_by_percent": 0.1, "bond_from_its_O_to_Ti_ang": 2.45}, "vdW-DF2": {"lattice_longer_by_percent": 2.5, "bond_from_its_O_to_Ti_ang": 2.62}}, "orbital_levels_from_the_vacuum_eV": {"about": "An empty level within 1.2 eV of the vacuum is left out.", "r²SCAN+rVV10": {"free_adsorbate": {"highest_filled": -6.39}}}, "runs_below": "They are those on the slab with its adsorbate, and any that ran out of memory. The references' had like inputs, and are left out with their warnings. The first steps were stopped after six on purpose, which the DFT code can call a failure.", "run_times": ["run in the DFT code that needed more memory: 29 s on 8 vCPUs (AMD EPYC).", "relaxations with a learned potential, and not DFT (125 atoms): 49 s on one shared H100.", "search for poses with the learned potential PET-MAD-S 1.6.0 and D3 (125 atoms): 1,481 s on 16 vCPUs (AMD EPYC).", "r²SCAN+rVV10 first steps from several poses in the DFT code, 3 runs (125 atoms): 699 to 1,461 s each on 8 vCPUs (AMD EPYC).", "r²SCAN+rVV10 relaxation, 5 runs (125 atoms): 135 to 556 s each on 8 vCPUs (AMD EPYC).", "r²SCAN+rVV10 single point, 4 runs (125 atoms): 270 to 781 s each on 16 vCPUs (AMD EPYC).", "rev-vdW-DF2 relaxation (125 atoms): 495 s on 8 vCPUs (AMD EPYC).", "rev-vdW-DF2 single point (125 atoms): 103 s on 16 vCPUs (AMD EPYC).", "vdW-DF2 relaxation (125 atoms): 943 s on 8 vCPUs (AMD EPYC).", "vdW-DF2 single point (125 atoms): 101 s on 16 vCPUs (AMD EPYC)."]}